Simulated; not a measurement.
{"formula": "Ba2MgMoO6", "space_group": "Fm-3m", "property": "point defect", "of": {"defect": "Mo on Mg's site"}, "method": {"name": "r²SCAN supercell at one k-point, searched from several starting structures in PBEsol, corrected for its size, and set against HSE06's band edges", "program": "VASP 6.6.1, with our DFT code for the band edges and the permittivity, and pydefect 0.10.1 for the correction"}, "notes": ["Where Mo has a partly filled d or f shell, its levels are less sure, since r²SCAN misplaces such a shell.", "Each charge's spin was chosen at a k-point that splits degenerate levels, and in PBEsol unless another came close there, so a higher one may be the true one. Only the nearest neighbours are listed, so longer bonds may be left out. In such a compound of Mo, HSE06's gap may be too wide as well as too narrow, and the levels' depths err with it. The edges' error also passes into the formation energies of charged states, and of those with a shallow or localised carrier.", "The remaining notes are on the crystal's structure and ground state.", "The gap in r²SCAN is typically 20 to 30% too narrow, by our tests."], "caution": "Some of these results are doubtful; see the notes after them.", "values": {"host_band_gap_eV": 3.46, "stable_charges": [4, 3, 2], "further_charges_may_be_stable": true, "transition_levels": [{"charges": "+4/+3", "above_valence_band_eV": 2.92, "below_conduction_band_eV": 0.53}, {"charges": "+3/+2", "above_valence_band_eV": null, "below_conduction_band_eV": null}], "formation_energy_with_fermi_level_at_valence_band_top_eV": {"+4": -12.42, "+3": -9.5, "+2": null}, "formation_energy_with_fermi_level_in_mid_gap_eV": -5.51, "growth_for_these_energies": {"favours_the_defect": "most", "chemical_potentials_from_elements_at_0_K_eV": {"Mo": -0.09, "Mg": -2.59}, "in_equilibrium_with": ["solid BaMoO₃ from the Materials Project"]}, "opposite_growth": {"chemical_potentials_from_elements_at_0_K_eV": {"Mo": -8.63, "Mg": -4.85}, "in_equilibrium_with": ["O₂ gas at 1000 K and 1 bar", "solid MgO from the Materials Project", "solid BaO from the Materials Project"], "adds_to_formation_energy_eV": 6.28}, "unpaired_electrons": {"+4": 0, "+3": 1}, "capture_of_a_carrier": {"charge_before": 3, "captures": "hole", "zero_phonon_line_eV": 2.92, "relaxation_energy_eV": 1.06, "mean_phonon_energy_meV": 71, "huang_rhys_factor": 15.0, "classical_barrier_to_nonradiative_capture_eV": 0.82, "emission_peak_if_radiative_eV": 1.86, "emission_width_at_300_K_eV": 0.69}}, "structure": {"cell": {"a": 8.098}, "sites": [["Ba", "8c", 0.25, 0.25, 0.25], ["Mg", "4a", 0, 0, 0], ["Mo", "4b", 0.5, 0.5, 0.5], ["O", "24e", 0.2618, 0, 0]], "relaxed_in": "r²SCAN", "starting_structure": "a calculated one from the Materials Cloud three-dimensional crystals database, as copied in the data set Massive Atomic Diversity"}, "ground_state": {"method": "r²SCAN", "program": "our DFT code", "energy_above_hull_meV_per_atom": 0, "magnetic_order": "none"}, "notes_on_the_results": {"notes": ["Charges from +4 to −2 were calculated, in a supercell of 60 atoms whose images lie 9.9 Å apart. There, at one mean-value k-point, away from Γ, VASP relaxed 25 defect structures with PBEsol, and then, with r²SCAN, the best at each charge that the defect held. A relaxation stops, often at its first step in the second functional, once it is predicted to gain under 4 meV more in the first or 8 meV in the second, and that gain is counted. One that runs out of steps may have up to 50 meV left. The size correction (after Kumagai and Oba) uses a static permittivity of 23.", "Aligned by the mean electrostatic potential, HSE06's valence-band top lies 0.75 eV below r²SCAN's, and its conduction-band bottom 0.24 eV above r²SCAN's, whose gap is 2.47 eV with the supercell's settings. Unless it is said below, a deep level stays put while those edges move, so its depth changes by that edge's shift.", "At the level (+4/+3) the electron is localised on a single Mo (one with 6 O neighbours), though it is at the point of spreading. Its energy is taken from the orbital that it fills, in the distorted cell with that orbital empty, since r²SCAN would spread it out, and moves with the conduction-band bottom from r²SCAN to HSE06. The level (+3/+2) isn't given: a further electron may well be held like the one before it, but this method can't show how deeply. It isn't known whether the defect can turn negative.", "At a charge of +4, it has 6 O at 1.93 Å, where Mg had 6 O at 2.12 Å. At a charge of +1, with three unpaired electrons and 62% of the atoms' spin on one Mo, it has 6 O at 2.04 Å, where Mg had 6 O at 2.12 Å. At a charge of +3 the defect has the localised electron. 59% of its orbital is on one Mo. The Mo's 6 bonds to O, of 1.93 Å, change by between −0.04 and +0.08 Å.", "At a charge of +3 the defect can capture a hole from the valence-band top, which frees 2.92 eV. The atoms then move, by 1.6 amu^½ Å in mass-weighted distance, and give 1.06 eV to phonons, so the emission peaks at 1.86 eV. Of that relaxation, 0.64 eV is the correction for the cell's size, mostly for the ions' polarisation beyond it. The motion and its forces are only those within the cell. By the forces that set off that motion, the phonons' mean energy is 71 meV, and so the Huang–Rhys factor is 15. That makes the band 0.64 eV wide at half its height in the cold, and 0.69 eV at 300 K. The two states' parabolas cross 0.82 eV up, which is the classical barrier to capture without light. Any error in HSE06's gap passes into these energies. Stiff modes rule the phonons' mean energy, so the Huang–Rhys factor is a lower bound. This isn't the light of a transition within Mo's own d or f shells, which wasn't calculated. The hole is taken from its band's edge, though by this method it first traps itself in this crystal, by 0.47 eV, which would lower the zero-phonon line by as much. In our tests in GaN, this method's emission peaks were 0.15 to 0.9 eV too low.", "These further numbers aren't settled. States at a charge of 0 and −2 aren't counted, since this method can't put a further, loosely held electron on the same footing as the trapped first one. If they are counted, then by r²SCAN's own states, at +4, +3, +2, +1, 0, −1 and −2, without the trapped one, (+4/+1) lies 0.33 eV below the conduction-band bottom, the metastable (+3/+2) lies 0.28 eV below the conduction-band bottom, (+1/−2) lies 0.10 eV below the conduction-band bottom and (+1/0) lies 0.16 eV inside the conduction band. A carrier in a wide orbital is counted from its band edge there, and moves with it from r²SCAN to HSE06. The energy of so spread an electron depends on the cell. At its one k-point, the perfect crystal's lowest empty level lies 0.31 eV above the conduction-band bottom.", "By this method an electron also traps itself in the perfect crystal, by 0.27 eV, so no more than the rest of its depth binds it to the defect. Whether a charge more negative than +2 is stable isn't known, since that turns on an energy that this method can't give.", "These numbers aren't settled, and are only for information. With the Fermi level at the valence-band top, the formation energy came out at −6.29 eV or less at a charge of +2, −3.03 eV at +1 and 0.40 eV or less at 0. A bound isn't a run's energy, but that of the next charge with a weakly bound carrier added.", "O₂ is taken as no richer than at 1000 K and 1 bar, and all else is at 0 K. With the Fermi level less than 3.17 eV above the valence-band top its energy is below zero, so it would form until it had pushed the Fermi level back."], "on_the_method": {"known_error": "This sort of defect wasn't checked systematically, but donors' levels deeper than 0.1 eV were 0.4 eV from measured ones on average, and anion vacancies' 0.6 eV; formation energies were 0.5 eV off for Schottky and Frenkel pairs, nearly all in halides, and a like calculation of neutral oxygen vacancies was 0.8 eV off."}}, "run_times": {"this_property": ["Our DFT code, r²SCAN single point (10 atoms, 4×4×4 k-mesh): 5 s on 4 vCPUs (AMD EPYC).", "Our DFT code, HSE06 single point (10 atoms, 4×4×4 k-mesh): 8 s on 16 vCPUs (AMD EPYC).", "Our DFT code, r²SCAN single point with band energies (10 atoms, 5×5×5 k-mesh, bands at 4 k-points): 6 s on 4 vCPUs (Intel Xeon).", "Our DFT code, r²SCAN DFPT Γ-point phonons, permittivity and Born charges with their ground state (10 atoms, 5×5×5 k-mesh, further k-points of its own for the field's response): 22 s on 16 vCPUs (Intel Xeon).", "pydefect, finite-size charge corrections, 33 runs: 1 to 3 s each on 4 vCPUs, summing to 66 s.", "Its runs, timed or not, include those on the perfect crystal, and any on an element, but not those behind its hull of competing phases."]}}